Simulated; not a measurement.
{"formula": "YCu3Mn4O12", "space_group": "Im-3", "property": "magnetic ordering temperature, exchange couplings and magnons", "method": {"name": "r²SCAN linear response, with a classical Monte Carlo", "program": "The DFT code and UppASD 6.0.2"}, "notes": ["The spins are turned slightly, with all the electrons free to relax, and the energy is mapped on E = −Σ J e·e over pairs of unit vectors, so a positive J favours parallel spins.", "The response leaves out the U with which the crystal was relaxed.", "The Curie–Weiss temperature is much rougher than an ordering temperature, and can have the wrong sign where couplings compete.", "A coupling's neighbours are the number of such pairs that an atom of its first site has, on average.", "The remaining notes are on the crystal's structure and ground state.", "r²SCAN binds monovalent Cu in oxides too weakly against divalent Cu and the metal, by about 0.1 eV for each Cu atom in our test against measurement. So it makes Cu₂O unstable against CuO and Cu, though the real one is stable.", "r²SCAN+U can choose the wrong magnetic order, or give one to a crystal that really has none."], "caution": "Some of these results are doubtful; see the notes after them.", "structure": {"cell": {"a": 7.256}, "sites": [["Y", "2a", 0, 0, 0], ["Cu", "6b", 0, 0.5, 0.5], ["Mn", "8c", 0.25, 0.25, 0.25], ["O", "24g", 0, 0.1772, 0.298]], "relaxed_in": "r²SCAN+U (U = 1.7 eV on Mn)", "starting_structure": "a measured one from the Crystallography Open Database"}, "values": {"curie_temperature_K": 307, "mean_field_temperature_K": 349, "curie_weiss_temperature_K": 349, "model_keeps_the_order": true, "magnon_bandwidth_meV": 90, "spin_wave_stiffness_meV_Å2": 334, "exchange_stiffness_pJ_per_m": 7.0, "mean_spins_with_what_they_induce_μB": {"Mn": 2.5}, "chief_couplings": [{"pair": "Mn–Mn", "distance_Å": 3.63, "neighbours": 6, "J_meV": 3.52}, {"pair": "Mn–Mn", "distance_Å": 5.13, "neighbours": 12, "J_meV": 4.18}, {"pair": "Mn–Mn", "distance_Å": 6.28, "neighbours": 6, "J_meV": 1.55}, {"pair": "Mn–Mn", "distance_Å": 6.28, "neighbours": 2, "J_meV": -0.11}, {"pair": "Mn–Mn", "distance_Å": 7.26, "neighbours": 6, "J_meV": 2.75}, {"pair": "Mn–Mn", "distance_Å": 8.11, "neighbours": 12, "J_meV": -0.46}, {"pair": "Mn–Mn", "distance_Å": 8.11, "neighbours": 12, "J_meV": -0.19}]}, "measured": ["Measured: Curie temperature 400 K.", "Measured: Curie temperature 394 K (CaCu3Mn4O12 type)."], "ground_state": {"method": "r²SCAN+U", "program": "dft", "energy_above_hull_meV_per_atom": 11, "magnetic_order": "ferrimagnetic"}, "notes_on_the_results": {"notes": ["An oxide or a halide without a gap is often a false metal, whose couplings can be far from the real crystal's.", "In this calculation it is a metal. The moment on Cu (0.58 μB) counts as induced, and not as a spin. Induced moments are by Hirshfeld's partitioning.", "All of one atom's couplings add up to: Mn +90.3 meV. The model fades them out between 12 and 24 Å, and each sum is of the faded ones, though the chief couplings are given whole.", "In the model this order is stable against every small turn, so no spiral, canting or other order lies lower.", "The magnons are from linear spin-wave theory without anisotropy. The higher magnons would be broadened by the electrons' spin flips.", "The response is on a k-mesh of 512 points, with a smearing of 0.1 eV.", "A metal's distant couplings converge slowly. In our test on 142 metals of up to 16 atoms, by the force theorem, a k-mesh 1.5 times as fine, with the couplings faded out by 36 Å, changed the mean-field temperature by a median 1%. It changed those stiffnesses and magnon speeds that we would give as values by a median 3%, and one in ten by over 14%, and it reversed the order's stability against small turns in 9 of the metals.", "The remaining notes are on the crystal's structure and ground state.", "The crystal comes out as a metal with its U, which suits insulators: a U favours moments, and an order of charges or orbitals that would open a gap can be missed."]}, "run_times": {"this_property": ["r²SCAN single point (20 atoms, 5×5×5 k-mesh, spin-polarised, light settings): 15 s on 4 vCPUs (AMD EPYC).", "r²SCAN single point with exchange couplings (20 atoms, 8×8×8 k-mesh, spin-polarised): 25 min on 8 vCPUs (Intel Xeon).", "UppASD, classical Heisenberg Monte Carlo temperature scan with the model's ground state and spin waves (4 spins and 2,424 couplings per cell, supercells of some thousands of spins): 6.4 min on 2 vCPUs (Intel Xeon).", "Together these used 3.5 vCPU-hours."]}}